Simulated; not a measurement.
{"formula": "ZrSnSe3S", "space_group": "Pmn2_1", "property": "band gap", "method": {"name": "HSE06, without phonons or spin–orbit coupling, but for the values that name the coupling", "program": "dft", "known_error": "In our tests on 27 semiconductors to which it gave under 1 eV, HSE06 missed the measured gap by 0.2 eV on average."}, "notes": ["The change that spin–orbit coupling makes to the gap is from HSE06 made self-consistent with it.", "In our tests on 16 gaps under 4 eV, HSE06 with the coupling was 0.2 eV narrower than measured on average, and it can be 1 eV narrower in an ionic crystal.", "Coordinates of k are in the reciprocal axes of the conventional cell."], "caution": "The crystal's structure or ground state is in some doubt; see the notes after the results.", "values": {"band_gap_eV": 0.51, "gap_type": "indirect", "valence_top_at": "Γ", "conduction_bottom_at": "zone-boundary point k = (0.5, 0.5, 0)", "least_direct_gap_eV": 0.94, "least_direct_gap_at": "Γ", "band_gap_with_spin_orbit_eV": 0.39, "least_direct_gap_with_spin_orbit_eV": 0.83}, "structure": {"cell": {"a": 3.763, "b": 6.657, "c": 12.329}, "sites": [["Zr", "2a", 0, 0.0911, 0], ["Sn", "2a", 0, 0.4014, 0.4752], ["Se", "2a", 0, 0.0628, 0.3603], ["Se", "2a", 0, 0.4161, 0.8579], ["Se", "2a", 0, 0.7376, 0.1124], ["S", "2a", 0, 0.7494, 0.6035]], "relaxed_in": "r²SCAN+rVV10", "starting_structure": "a calculated one from the Open Quantum Materials Database"}, "ground_state": {"method": "r²SCAN+rVV10", "program": "dft", "energy_above_hull_meV_per_atom": 74, "band_gap_eV": 0.12, "band_gap_with_spin_orbit_eV": 0.0, "magnetic_order": "none"}, "notes_on_the_results": {"notes": ["The remaining notes are on the crystal's structure and ground state.", "The crystal's relaxation moved far from the starting structure.", "Spin–orbit coupling takes the ground state's density of states at the Fermi level from 0.00 to 0.04 per eV per atom."]}, "run_times": {"this_property": ["HSE06 single point (12 atoms, 48 k-points): 26 s on 16 vCPUs (AMD EPYC).", "HSE06 single point with band energies, 2 runs (12 atoms): 18 s (18 k-points, bands at 2 k-points) and 45 s (48 k-points, bands at 4 k-points) on 16 vCPUs (AMD EPYC).", "HSE06+SOC single point with band energies (12 atoms, 18 k-points, bands at 2 k-points): 87 s on 32 vCPUs (AMD EPYC).", "Together these used 70 vCPU-minutes."]}}